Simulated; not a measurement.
{"title": "Further dissociation, on bare Mo(110): first SiMe₃(NMe₂) dissociates at its bond to NMe₂; and in this step the fragment gives Me to the face", "sort": "further dissociation", "process": "Steps of this sort occur in an inhibitor's adsorption for area-selective deposition. These molecules and this surface are one of many combinations that were calculated for comparison, and need not be a working process.", "equation": "SiMe₃* → SiMe₂* + Me*", "notation": "A star marks what is bound to the surface. Me is methyl and NMe₂ is dimethylamido.", "surface": "bare Mo(110), carrying the product of SiMe₃(NMe₂) → SiMe₃* + NMe₂*. Its Si atom is bonded to three Mo of the face's own", "molecules": ["SiMe₃(NMe₂), (dimethylamino)trimethylsilane (DMATMS)"], "series": [{"series": "on several surfaces: first SiMe₃(NMe₂) dissociates at its bond to NMe₂; and in this step the fragment gives Me to the face", "what_changes": "the surface", "here": "bare Mo(110)"}], "method": {"slab": "The slab was cut from the bulk crystal, with 4 atomic layers. The lowest 2 are held at the bulk's places. The cell has r²SCAN+rVV10's own lattice constants. For this record DFT relaxed all but the 32 held atoms of the slab's 86 (Mo₆₄SiC₅H₁₅N), in a periodic cell of 10.89 by 10.89 Å at 109° (1.12 nm²) that is 25 Å high.", "dft": "Plane-wave PAW DFT in our DFT code, with a cutoff of 510 eV (around which the plane waves fade out), a 3×3 mesh of k-points centred on Γ, Gaussian smearing of 0.2 eV and a dipole correction. Structures were converged on r²SCAN+rVV10's own forces, to 0.03 eV/Å unless a doubt says otherwise, by our optimiser, in which a learned potential only chooses the next point. Each energy is then a single point with a search for lower electronic states, magnetic ones included. The values in rev-vdW-DF2 and RPBE are such single points on r²SCAN+rVV10's structures, and not those methods' own minima or saddles. RPBE has no dispersion term, so can put a state that dispersion binds, as it does a large adsorbed molecule, far too high.", "search": "Paths were searched with the potential PET-MAD (PET-MAD-S 1.6, learned from r²SCAN without spin), with D3(BJ) added. From 9 choices of reacting atoms it relaxed 204 poses with the bonds half made, tried to climb from 23 of them to saddles, and drove the bonds from 20 other starts, and found 35 paths, repeats included. The choices were of these sorts: towards a Mo atom bonded to one C, ten Mo and one Si; towards a Mo atom bonded to ten Mo and one N; towards a Mo atom bonded to ten Mo; towards a Mo atom bonded to ten Mo and one Si. A second learned potential made 145 further searches for saddles. The path that is given began as the second potential's proposal. 10 of the lowest paths were then tried in DFT. The record gives one that runs downhill from the gas if there is one, and otherwise the lowest, preferring those without side reactions. Each saddle has a negative curvature in DFT, and was followed down on both sides. A lower path, or another reaction altogether, may exist.", "zero_point_terms": "They are harmonic, from the vibrations of 16 atoms at and around the reacting bonds, with all the others held. Each is for r²SCAN+rVV10's own states, and needn't suit a method whose value is between others.", "warnings": "The optimiser's points go through the program's interface for dynamics, which can warn of a trajectory's energy whenever the search jumps to an unrelated structure. A real change of electronic state at a given structure shows against its single point, and is then listed as a doubt."}, "known_errors": ["This sort of step hasn't been checked against measurements. Where 17 of our saddles' energies from the gas were set against experiments, mostly for small molecules on silicon and metals, r²SCAN+rVV10 was off by 0.38 eV on average (70% of their mean size), and too low in 16. On the same structures the error was 0.30 eV (55%) in rev-vdW-DF2, 0.28 eV (51%) in RPBE.", "In 97 random steps of this kind, searched with one potential, a second search with twice the tries found a path more than 0.1 eV lower, or one with no barrier, in 16, where barriers averaged 0.9 eV. Three slower ones hadn't ended, and neither search can find a mechanism that wasn't among its routes.", "On our structures, mostly of non-metals, VASP's single points repeated 133 of r²SCAN+rVV10's barriers to 0.008 eV on average (1% of their mean size), and 159 reaction energies to 0.012 eV (1%). A finer k-mesh moved such values by under 0.01 eV on average (under 1%), and by 0.17 eV at most.", "Energies are electronic ones, extrapolated to no smearing, with no zero-point, thermal or entropy terms and no spin–orbit coupling. They hold for this slab and coverage, and the slab's size wasn't varied for this case."], "reacting_bonds": {"site_and_mechanism": "towards a Mo atom bonded to one C, ten Mo and one Si", "bonds_to_break": ["Si65–C70"]}, "outcome": "One saddle was found on the path.", "values": [{"quantity": "barrier", "definition": "The energy of the saddle less that of the surface before the step.", "eV": {"r²SCAN+rVV10": 0.5, "rev-vdW-DF2": 0.49, "RPBE": 0.6}, "agreement": "The slab's 2 methods with dispersion span 0.01 eV, or 2% of r²SCAN+rVV10's value.", "zero_point_term_to_add_eV": {"r²SCAN+rVV10": -0.05}}, {"quantity": "reverse barrier", "definition": "The energy of the saddle less that of the path's end.", "eV": {"r²SCAN+rVV10": 0.43, "rev-vdW-DF2": 0.42, "RPBE": 0.42}, "agreement": "The slab's 2 methods with dispersion span 0.01 eV, or 2% of r²SCAN+rVV10's value.", "zero_point_term_to_add_eV": {"r²SCAN+rVV10": 0.01}}, {"quantity": "reaction energy", "definition": "The energy of the path's end less that of the surface before the step. It's negative where the step releases energy. The product is the minimum in which this path ends, and may not be the lowest.", "eV": {"r²SCAN+rVV10": 0.07, "rev-vdW-DF2": 0.08, "RPBE": 0.18}, "agreement": "The slab's 2 methods with dispersion agree on the sign, and span 0.01 eV. RPBE, without dispersion, has the same sign as r²SCAN+rVV10.", "zero_point_term_to_add_eV": {"r²SCAN+rVV10": -0.06}}, {"quantity": "reaction energy to the lowest product found", "definition": "The same equation's energy, to the lowest product of a separate search over sites and conformers, which a learned potential proposed and DFT relaxed. No path to that product was calculated. This case's series take this value. Its route or site, before it relaxed: towards a Mo atom bonded to ten Mo and one Si. In it Si65 is bonded to C70, C66, Mo55, Mo50 and Mo54; C74 is bonded to H75, H76, H77, Mo63, Mo62 and Mo51.", "eV": {"r²SCAN+rVV10": -0.31, "rev-vdW-DF2": -0.27, "RPBE": -0.15}, "agreement": "The slab's 2 methods with dispersion agree on the sign, and span 0.04 eV, or 13% of r²SCAN+rVV10's value. RPBE, without dispersion, has the same sign as r²SCAN+rVV10."}], "rate_constants": {"about": "log₁₀ of rates in s⁻¹ over one saddle at one site, by harmonic transition-state theory. Each takes its method's energies, and r²SCAN+rVV10's quantum vibrations of the atoms that the zero-point terms cover, with those under 50 cm⁻¹ raised to that. The spread is that of the methods with dispersion. It isn't the whole error, since tunnelling, other paths, anharmonic motion and the other atoms' entropy are left out. None is given where a barrier is too low for the theory, or from a molecule that the method binds by under 3kT. They haven't been checked against measurements, and aren't rates of growth or etching.", "tables": [{"of": "From the surface before the step over the saddle.", "rates": [{"celsius": 100, "log10_per_second": {"r²SCAN+rVV10": 6.4, "rev-vdW-DF2": 6.5, "RPBE": 5.0}, "spread_in_decades": 0.1}, {"celsius": 200, "log10_per_second": {"r²SCAN+rVV10": 7.7, "rev-vdW-DF2": 7.8, "RPBE": 6.6}, "spread_in_decades": 0.1}, {"celsius": 300, "log10_per_second": {"r²SCAN+rVV10": 8.5, "rev-vdW-DF2": 8.6, "RPBE": 7.7}, "spread_in_decades": 0.1}, {"celsius": 400, "log10_per_second": {"r²SCAN+rVV10": 9.2, "rev-vdW-DF2": 9.2, "RPBE": 8.4}, "spread_in_decades": 0.0}]}, {"of": "Backwards from the path's end over the saddle.", "rates": [{"celsius": 100, "log10_per_second": {"r²SCAN+rVV10": 6.4, "rev-vdW-DF2": 6.6, "RPBE": 6.6}, "spread_in_decades": 0.2}, {"celsius": 200, "log10_per_second": {"r²SCAN+rVV10": 7.7, "rev-vdW-DF2": 7.8, "RPBE": 7.8}, "spread_in_decades": 0.1}, {"celsius": 300, "log10_per_second": {"r²SCAN+rVV10": 8.5, "rev-vdW-DF2": 8.6, "RPBE": 8.6}, "spread_in_decades": 0.1}, {"celsius": 400, "log10_per_second": {"r²SCAN+rVV10": 9.1, "rev-vdW-DF2": 9.2, "RPBE": 9.2}, "spread_in_decades": 0.1}]}]}, "states": {"about": "All of these are r²SCAN+rVV10's, unless a key names another method. An atom's number is its place in the cell, and a bonded neighbour is any atom within about 1.3 times the sum of the covalent radii, which at a saddle can be a mere contact. Energies count from the surface before the step, with any arriving gas far away. An imaginary wavenumber is from DFT's curvature along a direction that the optimiser's model gave, so its size is a lower limit. The dipole is the whole cell's, and is positive where its positive end is on top.", "in_order": [{"state": "the surface before the step", "is": "a minimum", "energy_eV": 0.0, "lengths_Å": {"Si65–C70": 1.92}, "bonded_neighbours_Å": {"Si65": "C74 1.90, C70 1.92, C66 1.92, Mo51 2.63, Mo55 2.75, Mo50 2.77", "C70": "H72 1.09, H71 1.09, H73 1.13, Si65 1.92, Mo55 2.63"}, "bader_charges_e": {"Si65": 1.81, "C70": -0.77}, "work_function_eV": 3.62, "dipole_e_Å": 0.75}, {"state": "the path's start", "is": "a minimum", "energy_eV": 0.0, "lengths_Å": {"Si65–C70": 1.92}, "other_bonds_since_the_reactants": "Mo50–H68 formed, and Mo50–H67 parted"}, {"state": "the saddle", "is": "a saddle", "energy_eV": 0.5, "lengths_Å": {"Si65–C70": 2.3}, "imaginary_wavenumber_per_cm": 239, "bonded_neighbours_Å": {"Si65": "C74 1.89, C66 1.92, C70 2.30, Mo51 2.56, Mo55 2.59, Mo50 2.75", "C70": "H72 1.10, H73 1.12, H71 1.13, Si65 2.30, Mo55 2.38, Mo54 2.66"}, "bader_charges_e": {"Si65": 1.47, "C70": -0.57}, "work_function_eV": 3.54, "dipole_e_Å": 0.79, "other_bonds_since_the_reactants": "Mo54–C70 and Mo54–H71 formed, and Mo50–H67 and Mo55–H73 parted"}, {"state": "the path's end", "is": "a minimum", "energy_eV": 0.07, "lengths_Å": {"Si65–C70": 3.23}, "bonded_neighbours_Å": {"Si65": "C74 1.89, C66 1.92, Mo51 2.41, Mo50 2.76, Mo55 2.87", "C70": "H72 1.10, H71 1.13, H73 1.14, Mo55 2.32, Mo59 2.38, Mo54 2.49"}, "bader_charges_e": {"Si65": 1.19, "C70": -0.54}, "work_function_eV": 3.57, "dipole_e_Å": 0.78, "other_bonds_since_the_reactants": "Mo54–C70, Mo59–C70 and Mo59–H73 formed, and Mo50–H67 and Mo55–H73 parted"}]}, "structures": {"about": "Positions in Å of the reacting groups and the atoms that hold them, with the vacuum along +z. The slab is periodic in its plane, so two bonded atoms may be printed a cell apart. The minima and saddles are r²SCAN+rVV10's.", "the path's start": "Mo50 6.36 -2.60 12.70; Mo51 5.43 0.03 12.59; Mo54 9.10 -2.57 12.54; Mo55 8.16 0.02 12.71; Mo59 10.91 -0.02 12.57; Si65 6.58 -0.80 14.80; C66 6.50 -2.65 15.35; C70 8.32 -0.18 15.33; H71 8.83 -0.98 15.89; H72 8.18 0.69 15.97; H73 9.11 0.16 14.61; C74 5.43 0.03 16.07", "the saddle": "Mo50 6.33 -2.61 12.65; Mo51 5.44 0.04 12.63; Mo54 9.13 -2.54 12.59; Mo55 8.14 0.00 12.64; Mo59 10.90 -0.02 12.59; Si65 6.75 -0.80 14.67; C66 6.62 -2.59 15.34; C70 9.05 -0.88 14.66; H71 9.45 -1.93 14.63; H72 8.74 -0.81 15.72; H73 9.92 -0.18 14.69; C74 6.48 0.21 16.25", "the path's end": "Mo50 6.35 -2.62 12.66; Mo51 5.39 0.05 12.60; Mo54 9.13 -2.55 12.60; Mo55 8.17 0.00 12.68; Mo59 10.88 -0.04 12.62; Si65 6.28 -0.76 14.70; C66 6.46 -2.56 15.36; C70 9.49 -0.84 14.38; H71 9.48 -1.92 14.68; H72 8.91 -0.33 15.16; H73 10.55 -0.52 14.62; C74 6.51 0.20 16.31"}, "run_times": ["search for the lowest product with the learned potential PET-MAD and D3(BJ), 2 runs (86 atoms): 369 to 546 s each on 16 vCPUs (AMD EPYC).", "first guesses at the step's saddles with the learned potential PET-MAD and D3(BJ), 2 runs (86 atoms): 265 to 532 s each on 16 vCPUs (AMD EPYC).", "relaxations with a learned potential, and not DFT, 2 runs (86 atoms): 20 to 60 s each on one shared H100.", "checks of the proposed structures with the learned potential PET-MAD and D3(BJ), 3 runs (86 atoms): 10 to 58 s each on 8 vCPUs (AMD EPYC, Intel Xeon).", "r²SCAN+rVV10 relaxation in our DFT code, with the learned potential PET-MAD choosing the steps, 10 runs (64 to 86 atoms): 119 to 378 s each on 16 vCPUs (AMD EPYC, Intel Xeon).", "r²SCAN+rVV10 single point in our DFT code, with a search for lower electronic states, 13 runs (64 to 86 atoms): 494 to 1,036 s each on 16 vCPUs (AMD EPYC, Intel Xeon).", "r²SCAN+rVV10 relaxation of a molecule in our DFT code, with the learned potential PET-MAD choosing the steps (22 atoms): 36 s on 8 vCPUs (AMD EPYC).", "r²SCAN+rVV10 single point of a molecule in our DFT code, with a search for lower electronic states (22 atoms): 35 s on 8 vCPUs (AMD EPYC).", "search for the step's paths with the learned potential PET-MAD and D3(BJ) (86 atoms): 914 s on 16 vCPUs (AMD EPYC).", "searches for saddles and their ends with a learned potential, and not DFT, 3 runs (86 atoms): 8 to 57 s each on one shared H100.", "turning groups about their bonds, with no energies: 4 s on 4 vCPUs (Intel Xeon).", "r²SCAN+rVV10 search for saddles and their ends in our DFT code, with the learned potential PET-MAD choosing the steps (86 atoms): 5,534 s on 16 vCPUs (Intel Xeon).", "rev-vdW-DF2 single point in our DFT code, with a search for lower electronic states, 2 runs (86 atoms): 385 to 438 s each on 16 vCPUs (AMD EPYC, Intel Xeon).", "RPBE single point in our DFT code, with a search for lower electronic states, 2 runs (86 atoms): 312 to 420 s each on 16 vCPUs (AMD EPYC, Intel Xeon).", "rev-vdW-DF2 single points on 2 structures in our DFT code, with a search for lower electronic states (86 atoms): 839 s on 16 vCPUs (AMD EPYC).", "RPBE single points on 2 structures in our DFT code, with a search for lower electronic states (86 atoms): 744 s on 16 vCPUs (AMD EPYC).", "r²SCAN+rVV10 force constants by finite differences in our DFT code, 3 runs (86 atoms): 4,101 to 4,472 s each on 16 vCPUs (AMD EPYC, Intel Xeon)."]}